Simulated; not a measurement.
{"formula": "Cs2CeUSe6", "space_group": "Fm-3m", "property": "refractive index and optical absorption", "method": {"name": "r²SCAN+rVV10 by independent particles, moved to HSE06's gap, without excitons, local fields, phonons or spin–orbit coupling", "program": "dft", "known_error": "In our tests on 54 crystals with direct gaps over 1.2 eV, it missed the refractive index measured below the gap by 3% on average, while Abbe numbers were about a quarter too high, and absorption near the edge was often only half the measured."}, "notes": ["The onsets share the error of HSE06's gap. In our three tests on gaps that end in an empty f level, HSE06 without spin–orbit coupling lay 0 to 1.1 eV above the measured optical gap.", "The remaining notes are on the crystal's structure and ground state.", "r²SCAN leaves the 4f electron of trivalent Ce at the Fermi level, which can make an insulator a metal. A partly filled 4f shell has several states in r²SCAN, and a calculation can end in one that is up to 0.1 eV per atom above the lowest.", "The ground state's two gaps alone don't show whether spin–orbit coupling has inverted the bands.", "With spin–orbit coupling a gap in r²SCAN+rVV10 is usually too narrow, unless the bands are inverted, so it needn't be nearer the real one than the gap without."], "caution": "Some of these results are doubtful; see the notes after them.", "structure": {"cell": {"a": 10.968}, "sites": [["Cs", "8c", 0.25, 0.25, 0.25], ["Ce", "4a", 0, 0, 0], ["U", "4b", 0.5, 0.5, 0.5], ["Se", "24e", 0.2568, 0, 0]], "relaxed_in": "r²SCAN+rVV10", "starting_structure": "a calculated one from the Alexandria database"}, "values": {"refractive_index_at_long_wavelengths": 3.59, "electronic_permittivity": 12.9, "refractive_index_at_589_nm": 2.36, "abbe_number": null, "onset_of_direct_absorption_at_1_per_μm_eV": 0.83, "onset_above_band_gap_eV": 0.03, "onset_of_direct_absorption_at_10_per_μm_eV": 0.87, "direct_absorption_at_589_nm_per_μm": 13, "efficiency_of_an_ideal_solar_cell_0.5_μm_thick_by_direct_absorption_percent": 25.2}, "ground_state": {"method": "r²SCAN+rVV10", "program": "dft", "energy_above_hull_meV_per_atom": 66, "magnetic_order": "none"}, "notes_on_the_results": {"notes": ["Every transition is moved up by 0.42 eV, which makes the least direct gap 0.80 eV, as in HSE06. That is also its band gap.", "The transition across r²SCAN+rVV10's least direct gap, at Γ, is forbidden or nearly so: its Kane energy 2|p|²/m is under 0.01 eV. The first transition at that point whose mean Kane energy is 1 eV or more lies 0.05 eV higher. But absorption is strong just above that gap, so the transition across the least direct gap doesn't describe the edge.", "Up to 8 eV, the mean ε₂, smoothed by 0.1 eV, has 5 peaks, of which the lowest in energy and the most prominent are 19 at 1.0 eV, 8.7 at 3.4 eV, 5.5 at 4.7 eV and 5.1 at 7.2 eV.", "Light of 589 nm lies above the direct gap, so the index there is the real part of a complex one, which we haven't tested and which can change fast with the wavelength. The index rises by 0.4592 from 656 to 486 nm, for an Abbe number of 3.0, which doesn't count, since the crystal absorbs at or near those wavelengths.", "Sunlight (AM1.5G) offers 54.5 mA/cm² above the band gap of 0.80 eV, of which a film 500 nm thick on a mirror, with no reflection at its front, absorbs 53.1. With only the radiative loss of a perfect absorber with that gap, a film's efficiency would be 25.2%. That is as uncertain as the absorption near the edge.", "The shift exceeds the gap that it corrects, so the strength of the absorption near the edge is uncertain. With an empty 5f shell, the real absorption can begin far under HSE06's gap. UO₃'s begins about 1 eV under it (Wei et al., Chem. Sci. 16, 6744, 2025), and uranyl salts absorb from 2.5 eV (Skrodzki et al., Sci. Rep. 8, 11629, 2018), though our HSE06 gives UO₂F₂ a gap of 5.0 eV. If p, d or f levels of uranium form a band edge, spin–orbit coupling mixes them, which can brighten a weak or forbidden transition, though not one that parity forbids. r²SCAN+rVV10 misplaces the f levels of Ce and uranium, so the transitions from or to them are unreliable.", "Spin–orbit coupling, which is left out, narrows the least direct gap by 0.31 eV, and may move the onsets by as much. A solar cell's efficiency could be far from this one.", "Spin–orbit coupling may invert these bands, which would make this spectrum's edge false.", "The remaining notes are on the crystal's structure and ground state.", "In r²SCAN+rVV10, a gap as narrow as this crystal's is often half the real one, or less.", "Its Ce comes out tetravalent, with no moment, which is doubtful in a compound without N, O, F or Cl: in our tests Ce was trivalent in all 30 such compounds that had a gap and a measured structure, though most of their formulas ask for that. So the real crystal, if it exists, may have moments on Ce, and then a narrower gap or none, whatever the method's usual error."]}, "run_times": {"this_property": ["HSE06 single point, 2 runs (10 atoms, 4×4×4 k-mesh): 78 s each on 16 vCPUs (Intel Xeon).", "r²SCAN+rVV10 single point with independent-particle optics (10 atoms, 5×5×5 k-mesh, 152 bands, k·p interpolation between the k-points): 73 s on 4 vCPUs (Intel Xeon).", "r²SCAN+rVV10 single point with independent-particle optics (10 atoms, 5×5×5 k-mesh, 1 k-point for the optics, 38 empty bands): 77 s on 4 vCPUs (Intel Xeon).", "Together these used 52 vCPU-minutes."]}}